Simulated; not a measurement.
{"formula": "AgCuNp2O8", "space_group": "P-1", "property": "relaxed structure and formation energy", "method": {"name": "r²SCAN", "program": "dft", "known_error": "On compounds of Pa to Cm in our tests, with or without rVV10, it missed over 50 measured formation enthalpies by 0.07 to 0.08 eV per atom and 147 volumes by 2.2% on average."}, "notes": ["A learned potential took the relaxation's first steps, and DFT finished it. No distortion of lower symmetry was looked for, except any that an order of spins or orbitals brings, so the crystal may be unstable against one.", "The values with spin–orbit coupling rest on a further run, with no atom moved and the spins started along c. All the others leave it out. With Pa to Cm we haven't tested the coupling's effect on the formation energy against measurement, and it can differ much between functionals and between programs.", "The hull is built from a list of measured and predicted phases of these elements, in the same method. Most of those were relaxed by a learned potential and then loosely by DFT, which in a few left the potential's cell as it was.", "In our tests the cohesive energies of 22 transition metals missed by 0.4 eV per atom on average, and a compound carries its elements' errors in proportion.", "In our tests the cohesive energies of Th to Cm missed by up to 1 eV per atom.", "A label such as O1 counts that element's sites, in the structure's order.", "The crystal's structure is within 0.1 Å of space group C2/m.", "The formation energy is relative to fcc Ag, fcc Cu, α-Np and O₂ molecules.", "Our list of phases has no other structure of this formula, so none was compared.", "r²SCAN binds monovalent Cu in oxides too weakly against divalent Cu and the metal, by about 0.1 eV for each Cu atom in our test against measurement. So it makes Cu₂O unstable against CuO and Cu, though the real one is stable.", "A partly filled 5f shell has several states in r²SCAN, and a calculation can end in one that is up to 0.1 eV per atom above the lowest, with another gap and another ranking of the magnetic orders. An order of the 5f electrons can distort a crystal far more here than it really does: in our tests it strained a cubic one by 3.5%.", "The moments on neptunium are the spins alone, without the orbital moment, which opposes the spin and is usually as large or larger. The real moments on neptunium, and their order, may be quite different, or they may vanish.", "Neptunium has no stable isotope, so this crystal is radioactive.", "Its gap is called direct or indirect in the zone of the magnetic cell, which is twice as large as the crystal's primitive cell and folds its bands. r²SCAN puts the filled 5f levels of neptunium too high and the empty ones too low, so the real gap may be much wider than r²SCAN's, as it was by 1.5 to 2 eV in our tests of three dioxides.", "r²SCAN can choose the wrong magnetic order, or give one to a crystal that really has none."], "caution": "Some of these results are doubtful; see the notes after them.", "values": {"formation_energy_eV_per_atom": -2.108, "energy_above_hull_meV_per_atom": 43, "cohesive_energy_eV_per_atom": 5.29, "band_gap_eV": 0.56, "gap_is_direct": false, "least_direct_gap_eV": 0.64, "density_g_per_cm3": 8.22, "volume_Å3_per_atom": 13.02, "magnetic_order": "antiferromagnetic", "kind_of_order_is_decided_in_this_method": true, "net_moment_μB_per_formula_unit": 0.0, "formation_energy_with_spin_orbit_eV_per_atom": -2.147, "band_gap_with_spin_orbit_eV": 0.49, "dimensions_of_bonding": 3, "is_polar": false, "nearest_neighbours_Å": {"Np–O": 1.89, "Cu–O": 1.95, "Ag–O": 2.05}, "neighbours": {"Ag": "6 O (2 at 2.05, 2 at 2.15 and 2 at 2.61 Å) [AgO₆ octahedron, uneven bonds, angles 78 to 102°]", "Cu": "6 O (2 at 1.95, 2 at 1.97 and 2 at 2.52 Å) [CuO₆ octahedron, uneven bonds, angles 83 to 97°]", "Np": "6 O (2 at 1.89 to 1.91 and 4 at 2.17 to 2.20 Å, the nearest two 177° apart) [NpO₆ octahedron, uneven bonds, angles 69 to 109°]", "O1": "1 Np at 1.91 Å, 1 Cu at 1.97 Å and 1 Ag at 2.61 Å", "O2": "1 Np at 1.89 Å, 1 Ag at 2.15 Å and 1 Cu at 2.52 Å", "O3": "1 Cu at 1.95 Å and 2 Np at 2.17 and 2.20 Å", "O4": "1 Ag at 2.05 Å and 2 Np at 2.17 and 2.20 Å"}, "shortest_distances_of_other_pairs_Å": {"Np–Np": 3.48, "Ag–Cu": 3.54, "Cu–Np": 3.62, "Ag–Np": 3.71}, "lowest_mixture_of_other_formulas": [{"formula": "NpO3", "space_group": "I4/mcm", "share_of_atoms": 0.667, "formation_energy_eV_per_atom": -2.971, "structure_is_by_analogy": true}, {"formula": "AgCuO2", "space_group": "P6_3/mmc", "share_of_atoms": 0.333, "formation_energy_eV_per_atom": -0.511}], "energy_above_that_mixture_meV_per_atom": 43}, "structure": {"cell": {"a": 4.703, "b": 4.708, "c": 7.09, "alpha": 86.31, "beta": 85.88, "gamma": 88.22}, "sites": [["Ag", "1a", 0, 0, 0], ["Cu", "1b", 0, 0, 0.5], ["Np", "2i", 0.4941, 0.4953, 0.2549], ["O", "2i", 0.2129, 0.2101, 0.289], ["O", "2i", 0.2262, 0.2221, 0.7637], ["O", "2i", 0.2965, 0.6998, 0.4984], ["O", "2i", 0.3097, 0.6853, 0.9977]], "relaxed_in": "r²SCAN", "before_relaxation": {"source": "a calculated one from the Alexandria database", "space_group": "Cmmm", "cell": {"a": 6.668, "b": 6.991, "c": 7.041}, "sites": [["Ag", "2a", 0, 0, 0], ["Cu", "2d", 0, 0, 0.5], ["Np", "4l", 0, 0.5, 0.2537], ["O", "4g", 0.3178, 0, 0], ["O", "4h", 0.3011, 0, 0.5], ["O", "8n", 0, 0.2316, 0.2654]]}}, "notes_on_the_results": {"notes": ["The crystal's relaxation began in space group Cmmm with 12 atoms in the primitive cell, and didn't keep that symmetry.", "Through its 6 O, Ag shares edges with 2 Cu, and corners with 8 Np. Through its 6 O, Cu shares edges with 2 Ag, and corners with 8 Np. Through its 6 O, Np shares edges with 2 Np, and corners with 4 Ag and 4 Cu.", "The AgCuO₂ in the mixture lies 28 meV per atom below a measured form, which is in space group C2/m (COD 1509290).", "Against the structure on which the magnetic orders were first compared, the lowest one's relaxation strains the crystal by up to 5.4% and shifts atoms by up to 0.21 Å.", "Spin–orbit coupling changes the gap by at most a third, and on average narrows the direct gaps by under a third of the least one, so the bands are taken not to be inverted by it."]}, "run_times": {"relaxation_and_ground_state": ["The learned potential PET-OMat, first guess at the structure, which DFT may not use (12 atoms): 10 s on 4 vCPUs (Intel Xeon).", "r²SCAN single point, 9 runs (12 atoms): from 25 s (192 k-points, light settings) to 3.7 min (192 k-points, spin-polarised, light settings) on 4 vCPUs (Intel Xeon), summing to 12 min.", "r²SCAN single point, 28 runs: from 18 s (24 atoms, 96 k-points, spin-polarised, light settings) to 6.0 min (24 atoms, 128 k-points, spin-polarised, light settings) on 16 vCPUs, summing to 53 min.", "r²SCAN relaxation, 4 runs: from 87 s (12 atoms, 256 k-points, 9 steps) to 32 min (24 atoms, 288 k-points, spin-polarised, 15 steps) on 16 vCPUs (Intel Xeon), summing to 38 min.", "r²SCAN single point with band energies, 3 runs (24 atoms, spin-polarised): from 42 s (36 k-points, bands at 12 k-points) to 7.7 min (288 k-points, bands at 216 k-points) on 16 vCPUs (Intel Xeon), summing to 16 min.", "r²SCAN+SOC single point with band energies, 2 runs (24 atoms, 36 k-points): 7.7 min (bands at 12 k-points) and 55 min (with a search for the band edges over many further k-points) on 16 vCPUs (Intel Xeon).", "Together these used 46 vCPU-hours."]}}